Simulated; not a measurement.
{"formula": "AgCu2PdF8", "space_group": "C2/m", "property": "magnetic moments under pressure", "method": {"name": "r²SCAN, from cells of slightly less and more volume with the shape and atoms relaxed, at 0 K", "program": "dft", "known_error": "In our tests of r²SCAN on three strongly magnetic metals, the net moment's fall with pressure was within 12% of the measured one in two of them, but three times too small in YFe₂, and in 29 crystals whose d ln m/d ln V was 1 or more, another meta-GGA found no magnetic order in half, and typically differed by a factor of two in the rest."}, "notes": ["The remaining notes are on the crystal's structure and ground state.", "Without a U, r²SCAN can turn an insulating oxide or halide with moments into a metal.", "r²SCAN can give a metal moments that are too large, or that the real one lacks, and can choose the wrong order."], "caution": "The crystal's structure or ground state is in some doubt; see the notes after the results.", "values": {"log_moment_slope_with_log_volume": 0.07, "hydrostatic_bulk_modulus_GPa": 85.3}, "structure": {"cell": {"a": 6.833, "b": 6.727, "c": 6.734, "beta": 95.79}, "sites": [["Ag", "2a", 0, 0, 0], ["Cu", "4i", 0.5032, 0, 0.747], ["Pd", "2c", 0, 0, 0.5], ["F", "4i", 0.3084, 0, 0.5191], ["F", "4i", 0.3158, 0, 0.0148], ["F", "8j", 0.0076, 0.2191, 0.7323]], "relaxed_in": "r²SCAN", "starting_structure": "a calculated one from the Alexandria database"}, "ground_state": {"method": "r²SCAN", "program": "dft", "energy_above_hull_meV_per_atom": 40, "magnetic_order": "ferrimagnetic", "kind_of_order_is_decided_in_this_method": false}, "notes_on_the_results": {"notes": ["With 2% less and more volume (steps of 0.02 in ln V), and the shape and atoms relaxed, in the same magnetic order, the pressure changes by +1.87 and −1.55 GPa, which is a bulk modulus of 85.3 GPa. Each 1% of volume changes a by 0.33%, b by 0.06% and c by 0.64%, and the angles too.", "The integral of the spin density's size, which is 0.35 μB per atom, changes by −0.20% when squeezed and by +0.06% when stretched, so d ln m/d ln V is 0.07. The net moment doesn't change.", "The remaining notes are on the crystal's structure and ground state.", "The magnetic order is undecided, since the runs disagree on how the lowest states rank.", "The ground state's Fermi level lies about 0.4 eV below a gap of about 0.6 eV, with 1 hole between them for every 12 atoms."]}, "run_times": {"this_property": ["r²SCAN relaxation in a fixed cell, 9 runs (12 atoms, 605 k-points, spin-polarised): from 43 s (3 steps) to 72 s (5 steps) on 16 vCPUs (AMD EPYC), summing to 8.5 min."]}}